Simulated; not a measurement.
{"formula": "Rb2Sr2TeO6", "space_group": "C2/m", "property": "band gap", "method": {"name": "HSE06, without phonons or spin–orbit coupling, but for the values that name the coupling", "program": "dft", "known_error": "In our tests on 150 semiconductors to which it gave 1 to 4 eV, HSE06 missed the measured gap by 0.3 eV on average, and was up to about 1 eV too narrow in ionic ones."}, "notes": ["The change that spin–orbit coupling makes to the gap is from HSE06 made self-consistent with it.", "Coordinates of k are in the reciprocal axes of the conventional cell."], "structure": {"cell": {"a": 6.201, "b": 10.369, "c": 6.824, "beta": 106.58}, "sites": [["Rb", "4g", 0, 0.1692, 0], ["Sr", "4h", 0, 0.3373, 0.5], ["Te", "2c", 0, 0, 0.5], ["O", "4i", 0.2041, 0, 0.3275], ["O", "8j", 0.1854, 0.1363, 0.666]], "relaxed_in": "r²SCAN", "starting_structure": "a calculated one from the Alexandria database"}, "values": {"band_gap_eV": 3.97, "gap_type": "indirect", "valence_top_at": "zone-boundary point k = (0, 1, 0)", "conduction_bottom_at": "Γ", "least_direct_gap_eV": 4.03, "least_direct_gap_at": "Γ", "band_gap_with_spin_orbit_eV": 3.97, "least_direct_gap_with_spin_orbit_eV": 4.03}, "ground_state": {"method": "r²SCAN", "program": "dft", "energy_above_hull_meV_per_atom": 43, "band_gap_eV": 2.93, "band_gap_with_spin_orbit_eV": 2.93, "magnetic_order": "none"}, "run_times": {"this_property": ["HSE06 single point with band energies, 2 runs (11 atoms): 12 s (3×3×3 k-mesh, bands at 1 k-point) and 20 s (48 k-points, bands at 3 k-points) on 16 vCPUs (Intel Xeon).", "HSE06+SOC single point with band energies (11 atoms, 3×3×3 k-mesh, bands at 1 k-point): 99 s on 16 vCPUs (Intel Xeon).", "Together these used 35 vCPU-minutes."]}}